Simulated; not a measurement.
{"formula": "LiNpZrSe4", "space_group": "Imma", "property": "orbital make-up of the electronic states", "method": {"name": "r²SCAN+rVV10, with Löwdin's projections of the states", "program": "our DFT code", "known_error": "In our tests on 61 crystals, our DFT code and VASP agreed within 0.05 eV on a centre and 1 point on a share nine times in ten, but another choice of orbitals often changes a share by 10 to 60% of itself, and typically moves a centre by 0.1 eV, or by 0.3 for an early metal's d and 0.7 for a metal's p."}, "notes": ["Our DFT code projects the states on free atoms' orbitals, made orthogonal by Löwdin's method, and our own script averages over energy, so counts and shares are approximate.", "A shell's centre is the mean energy of the middle 80% of its filled states, over all its element's atoms, and its marks are the means around their 10% and 90% points. Its count includes its share of the bonds, so a formally empty shell has one too.", "Energies are from the Fermi level, and states are counted down to −12 eV, or −17 for Np 6d, Zr 4d and Se 4p. A shell may have gaps between its marks, so its centre is a mean and needn't be a level. Weight in a distant band can pull a mark far out, and the centre too.", "In reality the 5f states of Np are much changed by spin–orbit coupling and by correlation, which are left out, so their figures are only a rough guide.", "Densities of states are of both spins, and are converged to about 5%, except beside narrow peaks and in dips. Those at the Fermi level are averaged over about 0.1 eV, so beside a steep edge they take in its tail.", "The rest of the states lies in shells that aren't named, such as most elements' outer s, or in no orbital, as between the atoms. Most metals' empty p shells aren't projected on, so their neighbours' counts and shares take in part of that weight.", "The d shell of Np is wide enough to take in part of the neighbours' states, so its weight in the filled states and at the Fermi level can be too high.", "These states are calculated without spin–orbit coupling, which would split Se 4p.", "The remaining notes are on the crystal's structure and ground state.", "A partly filled 5f shell has several states in r²SCAN, and a calculation can end in one that is up to 0.1 eV per atom above the lowest, with another gap and another ranking of the magnetic orders.", "The ground state's moments on neptunium are the spins alone, without the orbital moments that spin–orbit coupling brings. The real moments on neptunium, and their order, may be quite different, or they may vanish.", "r²SCAN puts the filled 5f levels of neptunium too high and the empty ones too low, which can close a gap, and then makes its magnetic order unreliable.", "r²SCAN+rVV10 can give a metal moments that are too large, or that the real one lacks, and can choose the wrong order."], "caution": "The crystal's structure or ground state is in some doubt; see the notes after the results.", "structure": {"cell": {"a": 7.83, "b": 8.355, "c": 11.469}, "sites": [["Li", "4e", 0, 0.25, 0.6284], ["Np", "4a", 0, 0, 0], ["Zr", "4c", 0.25, 0.25, 0.25], ["Se", "8h", 0, 0.0237, 0.2531], ["Se", "8i", 0.2536, 0.25, 0.016]], "relaxed_in": "r²SCAN+rVV10", "starting_structure": "a calculated one from the Alexandria database"}, "values": {"filled_shells": {"Np 6d": {"electrons_per_atom": 2.0, "centre_eV": null, "lower_mark_eV": null, "upper_mark_eV": -2.2}, "Np 5f": {"electrons_per_atom": 4.2, "centre_eV": -0.74, "lower_mark_eV": -2.1, "upper_mark_eV": -0.3}, "Zr 4d": {"electrons_per_atom": 2.6, "centre_eV": null, "lower_mark_eV": null, "upper_mark_eV": -2.0}, "Se 4p": {"electrons_per_atom": 4.6, "centre_eV": -3.19, "lower_mark_eV": -4.5, "upper_mark_eV": -1.9}}, "states_at_the_fermi_level_per_eV_per_atom": 0.081, "mean_states_per_eV_per_atom_in_ranges_from_the_fermi_level": {"−1.5 to 0 eV": 0.38, "−0.3 to 0 eV": 0.17, "0 to 0.3 eV": 0.11, "0 to 1.5 eV": 0.59}, "shares_at_the_fermi_level_percent": {"Np 5f": 56, "Zr 4d": 21, "Se 4p": 16, "Np 6d": 4, "the rest": 2}, "states_at_the_fermi_level_per_eV_per_atom_of_its_element": {"Np 6d": 0.022, "Np 5f": 0.32, "Zr 4d": 0.12, "Se 4p": 0.023}}, "ground_state": {"method": "r²SCAN+rVV10", "program": "our DFT code", "energy_above_hull_meV_per_atom": 39, "magnetic_order": "ferromagnetic", "kind_of_order_is_decided_in_this_method": false}, "notes_on_the_results": {"notes": ["Part of Np 6d lies far down, among the s bands, which pull its lower mark down to −13.2 eV, and can pull its centre too, which comes out at −4.64 eV, so neither is given as a value.", "Part of Zr 4d lies far down, among the s bands, which pull its lower mark down to −9.2 eV, and can pull its centre too, which comes out at −3.80 eV, so neither is given as a value.", "Within 1.5 eV of the Fermi level the density of states, per eV and atom and averaged over about 0.1 eV, is highest (1.45) at −0.70 eV. It stays above half of that from −0.83 to −0.48 eV. Unaveraged, it is under 0.002, as in a gap or a very light band, from about −1.36 to −0.91 eV.", "The remaining notes are on the crystal's structure and ground state.", "The magnetic order is undecided, since the lowest states are too close to rank with confidence.", "The ground state's bands, in r²SCAN+rVV10, touch or overlap only slightly, and that functional can close a real gap.", "Spin–orbit coupling takes the ground state's density of states at the Fermi level from 0.08 to 0.13 per eV per atom."]}, "run_times": {"this_property": ["Our DFT code, r²SCAN+rVV10 single point with density of states (14 atoms, 6×6×6 k-mesh, 10×10×10 k-mesh for the density of states, spin-polarised): 3.7 min on 16 vCPUs (Intel Xeon)."]}}